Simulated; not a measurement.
{"formula": "RbCl", "space_group": "Fm-3m", "property": "sound speeds, the Debye temperature, and rough estimates of the thermal conductivity", "method": {"name": "Christoffel's equation for sound, starting from the crystal as relaxed in rev-vdW-DF2", "program": "VASP 6.6.1", "run_in": "rev-vdW-DF2", "by_quantity": ["Debye temperature, longitudinal speed of sound, transverse speed of sound: rev-vdW-DF2, from the elastic constants"], "in_general": "The elastic constants, from strained cells in the ground state's own method, give the speeds and the Debye temperature. Cahill's model gives the conductivity of a glass, and Slack's formula a rough one for the crystal, with no scattering calculated and the anharmonicity guessed from Poisson's ratio. In our test on 51 measured crystals, with r²SCAN's elastic constants, Slack's was typically off by a factor of 2.6, either way. The ground state's own program gives the stresses. Our own scripts fit the elastic constants to them, and apply the published formulas."}, "structure": {"cell": {"a": 6.57}, "sites": [["Rb", "4a", 0, 0, 0], ["Cl", "4b", 0.5, 0.5, 0.5]], "relaxed_in": "rev-vdW-DF2", "starting_structure": "a measured one from the Crystallography Open Database"}, "values": {"longitudinal_sound_speed_of_a_polycrystal_in_km/s": 3.18, "shear_sound_speed_of_a_polycrystal_in_km/s": 1.74, "Debye_mean_of_the_sound_speeds_in_km/s": 1.83, "highest_sound_speed_in_any_direction_in_km/s": 3.9, "lowest_sound_speed_in_any_direction_in_km/s": 1.28, "acoustic_impedance_of_a_polycrystal_in_MRayl": 9.0, "Debye_temperature_from_the_elastic_constants_in_K": 166, "least_lattice_thermal_conductivity_at_300_K_by_Cahill's_model_in_W/(m_K)": 0.34, "lattice_thermal_conductivity_at_300_K_by_Slack's_formula_in_W/(m_K)": 2.1}, "notes_on_the_results": {"notes": ["Sound, from the elastic constants by VASP's rev-vdW-DF2: in a polycrystal 3.18 km/s lengthwise and 1.74 in shear, from a bulk modulus of 17.2 GPa, a shear modulus of 8.6 GPa and a density of 2.83 g/cm³. Its acoustic impedance is 9.0 MRayl.", "The three waves' speeds in km/s are 3.90, 1.28 and 1.28 along a. Over all directions they range from 1.28 to 3.90.", "Debye temperature: 166 K, from a mean speed of 1.83 km/s, which is over the single crystal's directions and weights the slowest waves most.", "Cahill's model gives 0.34 W/(m K) at 300 K for the conductivity that its lattice would have as a glass, which is roughly the least that it could have.", "Slack's formula gives 2.1 W/(m K) at 300 K, for 2 atoms in the primitive cell and a Grüneisen parameter of 1.68, which is only guessed from Poisson's ratio, 0.29. No scattering of phonons was calculated."]}, "run_times": {"this_calculation": ["The learned potential PET-OMat, finite-difference Hessian to precondition DFT's relaxation, 2 runs (2 atoms): 1 s each on 4 vCPUs (AMD EPYC).", "VASP, rev-vdW-DF2 relaxation in a fixed cell for the elastic constants, 2 runs (2 atoms, 7×7×7 k-mesh, 1 step): 21 to 23 s each on 16 vCPUs (AMD EPYC).", "Together these used 12 vCPU-minutes."]}}